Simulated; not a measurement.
{"formula": "Cu3NbSe2S2", "space_group": "Cmm2", "property": "point defect", "of": {"defect": "Tb on Cu's site", "site": ["Cu", "4c", 0.25, 0.25, 0.4815]}, "method": {"name": "HSE06 supercell at one k-point, with the atoms held where r²SCAN left them after a search in PBEsol, and corrected for its size, with the 4f electrons of Tb held in the core, as many as Tb³⁺ has", "program": "VASP 6.6.1, with our DFT code for the band gap and the permittivities, and pydefect 0.10.1 for the correction", "known_error": "This sort of defect wasn't checked systematically, but donors' levels deeper than 0.1 eV were 0.3 eV from measured ones on average, and anion vacancies' 0.5 eV; any level at which the 4f shell of Tb gains or loses an electron is missing, and so is any charge that needs one."}, "notes": ["The remaining notes are on the crystal's structure and ground state.", "r²SCAN puts Cu's and Ag's filled d levels too high, so such a compound's gap is typically 0.6 to 1.1 eV too narrow, and can close."], "caution": "Some of these results are doubtful; see the notes after them.", "structure": {"cell": {"a": 7.763, "b": 8.004, "c": 5.568}, "sites": [["Cu", "2a", 0, 0, 0], ["Cu", "4c", 0.25, 0.25, 0.4815], ["Nb", "2a", 0, 0, 0.4952], ["Se", "4d", 0.2585, 0, 0.7445], ["S", "4e", 0, 0.2344, 0.2519]], "relaxed_in": "r²SCAN", "starting_structure": "a calculated one from the Materials Project"}, "values": {"host_band_gap_eV": 2.32, "stable_charges": [2, 1, 0], "further_charges_may_be_stable": true, "transition_levels": [{"charges": "+2/+1", "above_valence_band_eV": 0.81, "below_conduction_band_eV": 1.51}, {"charges": "+1/0", "above_valence_band_eV": 1.68, "below_conduction_band_eV": 0.64}]}, "ground_state": {"method": "r²SCAN", "program": "our DFT code", "energy_above_hull_meV_per_atom": 0, "magnetic_order": "none"}, "notes_on_the_results": {"notes": ["Charges from +2 to 0 were calculated, in a supercell of 48 atoms whose images lie 9.8 Å apart. There, at one mean-value k-point, away from Γ, VASP relaxed 13 defect structures with PBEsol, and then, with r²SCAN, the best at each charge that the defect held. A relaxation stops, often at its first step in the second functional, once it is predicted to gain under 4 meV more in the first or 8 meV in the second, and that gain is counted. One that runs out of steps may have up to 50 meV left. The size correction (after Kumagai and Oba) uses a static permittivity of 6.8 to 6.9 by axis. Of two sites it is on the one that is lowest at a charge of +2, by 1.30 eV in PBEsol. Its other charges were started only there, and on another site its levels may differ.", "VASP then ran HSE06 on three of the defect's structures and on the perfect cell, with the atoms held. Those are the states that were stable in r²SCAN or might become so, and the hybrid hasn't tested any other charge. The valence-band top is the perfect cell's highest level, moved by r²SCAN's step from its k-point to the true top, and the gap of 2.3 eV is HSE06's by our DFT code.", "As the Fermi level rises through the gap, the defect's charge goes from +2 to +1, then 0. (+2/+1) lies 0.81 eV above the valence-band top and 1.51 eV below the conduction-band bottom. (+1/0) lies 1.68 eV above the valence-band top and 0.64 eV below the conduction-band bottom. No negative state was found to be stable in the gap.", "Counting from the valence-band top, the study from r²SCAN's energies, in the same gap, has (+2/+1) at 0.90 eV; (+1/0) at 1.66 eV.", "At a charge of +2, it has 3 S at 2.57 to 2.91 Å, 2 Se at 2.89 to 2.93 Å and 2 Cu at 3.05 to 3.10 Å, where Cu had 2 S at 2.33 Å, 2 Se at 2.48 Å and 2 Nb at 2.79 Å (of which 2 Nb are now 3.19 to 3.98 Å away and 1 Se is now 4.34 Å away), and lies 2.1 Å off the site. At a charge of +1, with one unpaired electron and 81% of the atoms' spin on one Nb and one Tb, it has 3 S at 2.62 to 2.90 Å, 2 Se at 2.83 to 2.98 Å, 1 Nb at 3.02 Å and 2 Cu at 3.07 to 3.10 Å, where Cu had 2 S at 2.33 Å, 2 Se at 2.48 Å and 2 Nb at 2.79 Å (of which 1 Nb is now 3.90 Å away and 1 Se is now 4.18 Å away), and lies 1.9 Å off the site. At a charge of 0, it has 3 S at 2.61 to 2.97 Å, 2 Se at 2.78 to 3.01 Å, 1 Nb at 3.01 Å and 2 Cu at 3.12 Å, where Cu had 2 S at 2.33 Å, 2 Se at 2.48 Å and 2 Nb at 2.79 Å (of which 1 Nb is now 3.77 Å away and 1 Se is now 4.11 Å away), and lies 1.8 Å off the site, and one S atom has moved 0.7 Å away from the defect's site.", "The 4f electrons of Tb are held in the core, so any band edge, level or trapping that they would bring is left out. No run was made at a negative charge, since the search stops where PBEsol shows no level of the defect's own for more electrons, so such a state isn't ruled out.", "At a charge of +2 it has moved so far that it is really an interstitial beside a vacancy. Only the nearest neighbours are listed, so longer bonds may be left out."]}, "run_times": {"this_property": ["Our DFT code, r²SCAN single point (8 atoms, 48 k-points): 9 s on 4 vCPUs (AMD EPYC).", "Our DFT code, HSE06 single point with band energies (8 atoms, 54 k-points, bands at 7 k-points): 76 s on 16 vCPUs (AMD EPYC).", "Our DFT code, r²SCAN single point with band energies (8 atoms, 108 k-points, bands at 4 k-points): 10 s on 4 vCPUs (AMD EPYC).", "Our DFT code, r²SCAN DFPT Γ-point phonons, permittivity and Born charges with their ground state (8 atoms, 96 k-points, further k-points of its own for the field's response): 42 s on 16 vCPUs (AMD EPYC).", "pydefect, finite-size charge corrections, 12 runs: 2 to 3 s each on 4 vCPUs (AMD EPYC), summing to 27 s.", "Its runs, timed or not, include those on the perfect crystal, and the semilocal search for the defect's structures."]}}